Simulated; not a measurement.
{"formula": "Zr(AsO4)F", "space_group": "C2/m", "property": "lattice thermal conductivity", "of": {"temperature_K": 300}, "method": {"name": "the phonons' Boltzmann equation with three-phonon, four-phonon and isotope scattering, and wave-like tunnelling between branches, on forces from r²SCAN", "program": "The DFT code, phono3py 4.13 and FourPhonon 1.3, with our own scripts for the force constants", "known_error": "In our test of r²SCAN near 300 K on 44 crystals that are bonded in three dimensions, it lay typically 13% above single crystals' measured values and 50% above polycrystals', and one in ten was off by a factor of 2."}, "notes": ["The crystal is taken as perfectly ordered, and any mixing of its elements on one kind of site, as in a solid solution, would usually lower the conductivity, and greatly if their masses differ widely.", "The conductivity is a mean over directions, for the perfect lattice as it is at 0 K, whether or not that survives to this temperature.", "The force constants were fitted to the forces in 100 randomly displaced supercells, with Born charges found by perturbation theory with r²SCAN.", "The strongest bonds set the cubic forces' share, which says little of a loosely held atom.", "The carriers' medians are weighted by the heat that each mode carries, and that of the free path needn't be the product of the other two. These medians follow whichever modes still carry the heat, so more scattering can raise them.", "Branches are counted from the lowest at each wavevector.", "The phonons' mesh has 630 wavevectors, and a listed mode's share of the heat is that of all its equivalent wavevectors together. The modes nearest Γ also stand for the longer waves that the mesh misses, so their shares, and those of the lowest frequencies, depend on the mesh.", "Tunnelling between branches is in the conductivity, and is left out of the shares of the heat and of the medians.", "An element's sites are numbered in the order in which the structure lists them.", "Wavevectors q are in the reciprocal axes of the conventional cell.", "The remaining notes are on the crystal's structure and ground state.", "The gap in r²SCAN is typically 20 to 30% too narrow, by our tests."], "values": {"conductivity_W_per_m_K": 4.7, "conductivity_by_axis_W_per_m_K": {"a": 5.0, "b": 4.3, "c": 4.2}, "principal_conductivities_W_per_m_K": [4.0, 4.3, 5.9], "isotopically_pure_conductivity_W_per_m_K": 4.7, "conductivity_in_100_nm_grains_W_per_m_K": 3.6, "conductivity_by_axis_within_one_100_nm_grain_W_per_m_K": {"a": 3.9, "b": 3.4, "c": 3.2}, "frequency_below_which_heat_is_carried_in_100_nm_grains_cm-1": {"50%": 83, "90%": 291}, "percent_of_heat_by_the_lowest_three_branches_in_100_nm_grains": 61, "lattice_thermal_diffusivity_mm2_per_s": 2.0, "isochoric_heat_capacity_MJ_per_m3_K": 2.35, "heat_carriers": {"median_free_path_nm": 23, "median_speed_km_per_s": 3.3, "median_lifetime_ps": 5.7, "percent_of_heat_capacity_that_carries_half_the_heat": 1.0}, "frequency_below_which_heat_is_carried_cm-1": {"50%": 69, "90%": 249}, "percent_of_heat_by_frequency_cm-1": {"0 to 50": 26, "50 to 100": 44, "100 to 150": 12, "150 to 200": 6, "200 to 250": 3, "250 to 300": 3, "300 to 350": 1, "350 to 400": 1, "over 400": 4}, "percent_of_heat_by_branch": {"1": 26, "2": 30, "3": 14, "4": 6, "5": 2, "6": 2, "7 to 42": 21}, "modes_that_carry_the_most_heat": [{"branch": 2, "at": "q = (0, 1/7, 1/9)", "equivalent_wavevectors": 4, "frequency_cm-1": 42, "speed_km_per_s": 5.4, "lifetime_ps": 19, "percent_of_heat": 2.9}, {"branch": 2, "at": "q = (0, 0, 1/9)", "equivalent_wavevectors": 2, "frequency_cm-1": 23, "speed_km_per_s": 3.8, "lifetime_ps": 59, "percent_of_heat": 2.2}, {"branch": 3, "at": "q = (0, 1/7, 0)", "equivalent_wavevectors": 2, "frequency_cm-1": 53, "speed_km_per_s": 7.1, "lifetime_ps": 13, "percent_of_heat": 2.1}, {"branch": 3, "at": "q = (0, 0, 1/9)", "equivalent_wavevectors": 2, "frequency_cm-1": 44, "speed_km_per_s": 7.3, "lifetime_ps": 16, "percent_of_heat": 2.1}, {"branch": 3, "at": "q = (1/5, 0, 0)", "equivalent_wavevectors": 2, "frequency_cm-1": 60, "speed_km_per_s": 7.5, "lifetime_ps": 11, "percent_of_heat": 2.0}, {"branch": 1, "at": "q = (0, 1/7, 1/9)", "equivalent_wavevectors": 4, "frequency_cm-1": 31, "speed_km_per_s": 3.4, "lifetime_ps": 28, "percent_of_heat": 1.7}, {"branch": 1, "at": "q = (1/5, 0, 0)", "equivalent_wavevectors": 2, "frequency_cm-1": 21, "speed_km_per_s": 2.6, "lifetime_ps": 68, "percent_of_heat": 1.5}, {"branch": 2, "at": "q = (1/5, 1/7, 1/9)", "equivalent_wavevectors": 4, "frequency_cm-1": 57, "speed_km_per_s": 5.5, "lifetime_ps": 11, "percent_of_heat": 1.5}], "heat_capacity_weighted_anharmonic_linewidth_percent_of_frequency": 2.8, "cubic_forces_at_classical_thermal_displacements_percent_of_harmonic": 14, "four_phonon_percent_of_heat_carrying_phonons_scattering": 14, "tunnelling_percent_of_conductivity": 10}, "structure": {"cell": {"a": 8.833, "b": 6.705, "c": 6.443, "beta": 107.53}, "sites": [["Zr", "4i", 0.2155, 0, 0.1188], ["As", "4i", 0.3501, 0, 0.7072], ["O", "4i", 0.231, 0, 0.4547], ["O", "4i", 0.4574, 0, 0.2646], ["O", "8j", 0.1956, 0.3145, 0.1406], ["F", "4i", 0.0247, 0, 0.8334]], "relaxed_in": "r²SCAN", "starting_structure": "a calculated one from the Alexandria database"}, "ground_state": {"method": "r²SCAN", "program": "dft", "energy_above_hull_meV_per_atom": 0, "magnetic_order": "none"}, "notes_on_the_results": {"notes": ["The direction of the lowest principal value lies 23° from c.", "The conductivity would be 19% higher without four-phonon scattering, and unchanged in the relaxation-time approximation.", "Our own correction for the longest sound waves, which phono3py's mesh samples poorly, gives 11% of the conductivity.", "The grains' walls are taken to scatter every phonon. The conductivity in grains includes 0.47 W/(m K) of tunnelling, which was calculated again with the walls' scattering added to the modes' widths. The values by axis within one grain include tunnelling.", "Tunnelling isn't calculated again for the mean values without four-phonon scattering and with one isotope of each element, but is held at 0.47 W/(m K).", "By the fitted force constants, the lowest optical mode at Γ is 90 cm⁻¹, with 75% of its kinetic energy on O (37% on O2 and 33% on O3) and 23% on F; and the lowest mode of the waves that double the cell, at q = (0, 0, 1/2), is 54 cm⁻¹, moving the atoms mostly along b, with 40% of its kinetic energy on O (26% on O2 and 14% on O3), 29% on As and 29% on Zr. A mode can be low because its atoms are heavy, so these shares needn't show which atom is held most loosely.", "A separate calculation of its harmonic spectrum, by frozen waves, found no imaginary mode at its own wavevectors."]}, "run_times": {"this_property": ["Drawing of randomly displaced supercells: 2 s on 4 vCPUs (AMD EPYC).", "r²SCAN single point, 56 runs: from 11 s (42 atoms, 2×2×2 k-mesh) to 28 s (42 atoms, 12 k-points) on 4 vCPUs (AMD EPYC), summing to 17 min.", "r²SCAN single point, 48 runs: from 8 s (56 atoms, 2×2×2 k-mesh) to 18 s (70 atoms, 2×2×2 k-mesh) on 16 vCPUs (AMD EPYC), summing to 8.8 min.", "r²SCAN DFPT permittivity and Born charges with their ground state (14 atoms, 48 k-points, further k-points of its own for the field's response): 15 s on 16 vCPUs (AMD EPYC).", "phono3py and FourPhonon, phonon Boltzmann transport with three-phonon scattering and randomly sampled four-phonon processes, after a fit of force constants to given forces (14 atoms, 630 three-phonon q-points): 4.8 min on 16 vCPUs (Intel Xeon).", "Together these used 4.8 vCPU-hours."]}}